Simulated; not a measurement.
{"formula": "Li5CrBr2Cl6", "space_group": "Cmmm", "property": "Bader charges", "method": {"name": "r²SCAN+U (U = 1 eV on Cr), with Bader's analysis of the density", "program": "our DFT code", "known_error": "In our tests on over 100 crystals, our DFT code's and VASP's mean charges of an element differed by 0.01 e in the median, and by about 0.3 e at most, in perchlorates, where our DFT code's match a calculation with all the electrons."}, "notes": ["Sites are numbered by element in the order of the structure's list, and are given only where an element's atoms differ by 0.05 e or more.", "A Bader charge is not an oxidation state: in a salt it's usually smaller, and in an alloy it also counts how the atoms share the space.", "Our own script averages the atoms' charges, and gives any maximum of the density on a bond between two like atoms of a non-metal or metalloid to those atoms.", "The remaining notes are on the crystal's structure and ground state.", "In our tests on five chlorides and bromides, the gap in r²SCAN with a U was up to 1.5 eV too narrow.", "r²SCAN+U can choose the wrong magnetic order, or give one to a crystal that really has none."], "caution": "The crystal's structure or ground state is in some doubt; see the notes after the results.", "structure": {"cell": {"a": 7.479, "b": 10.196, "c": 7.362}, "sites": [["Li", "2a", 0, 0, 0], ["Li", "8m", 0.25, 0.25, 0.2236], ["Cr", "2d", 0, 0, 0.5], ["Br", "4j", 0, 0.2462, 0.5], ["Cl", "4i", 0, 0.249, 0], ["Cl", "8o", 0.2215, 0, 0.2684]], "relaxed_in": "r²SCAN+U (U = 1 eV on Cr)", "starting_structure": "a calculated one, made by putting other elements into a structure from the Materials Project or the Crystallography Open Database and relaxing it with the learned potential PET-OMat"}, "values": {"mean_charges_e": {"Li": 0.91, "Cr": 1.61, "Br": -0.69, "Cl": -0.8}, "charges_of_unlike_sites_e": {"Cl1": -0.91, "Cl2": -0.74}, "mean_basin_volumes_Å3": {"Li": 3.7, "Cr": 9.5, "Br": 32.9, "Cl": 30.9}}, "ground_state": {"method": "r²SCAN+U", "program": "our DFT code", "energy_above_hull_meV_per_atom": 12, "magnetic_order": "ferromagnetic", "kind_of_order_is_decided_in_this_method": false}, "notes_on_the_results": {"notes": ["The remaining notes are on the crystal's structure and ground state.", "The magnetic order is undecided, since the lowest states are too close to rank with confidence."]}, "run_times": {"this_property": ["Our DFT code, r²SCAN+U single point with Bader charges (14 atoms, 144 k-points, spin-polarised): 18 s on 16 vCPUs (Intel Xeon)."]}}